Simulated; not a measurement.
{"formula": "La2NiO3F2", "space_group": "Cccm", "property": "effective masses", "method": {"name": "r²SCAN+U without spin–orbit coupling or phonons, as the bare bands' conductivity masses, averaged over each edge's carriers at 300 K", "program": "The DFT code and BoltzTraP2 26.3.1"}, "notes": ["A carrier's mass is the harmonic mean over directions.", "The distance to the next band is the least at one k-point, among the states within 0.1 eV of the edge.", "The moments are held in their order, which a real crystal may have lost at 300 K. Another order, even of nearly the same energy, can halve or double a heavy mass.", "Values are capped at 50 mₑ. A heavier mass is only rough, and the interpolation's noise can make it far too light.", "These masses can depend strongly on the U, and with the same U two codes differed by a quarter in one of our tests. Real carriers in such a crystal may hop as small polarons, which are left out.", "Coordinates of k are in the reciprocal axes of the conventional cell.", "The remaining notes are on the crystal's structure and ground state.", "In our tests on oxides of divalent Mn or Ni, the gap in r²SCAN with a U was mostly too narrow, by up to 1.8 eV.", "r²SCAN+U can choose the wrong magnetic order, or give one to a crystal that really has none."], "caution": "Some of these results are doubtful; see the notes after them.", "structure": {"cell": {"a": 5.802, "b": 12.98, "c": 5.65}, "sites": [["La", "8l", 0.2153, 0.8912, 0], ["Ni", "4e", 0.25, 0.25, 0], ["O", "4a", 0, 0, 0.25], ["O", "8h", 0, 0.2265, 0.25], ["F", "8l", 0.1381, 0.4094, 0]], "relaxed_in": "r²SCAN+U (U = 2.4 eV on Ni)", "starting_structure": "a calculated one from the Open Quantum Materials Database"}, "values": {"electron_mass_mₑ": 4.9, "electron_masses_by_direction_mₑ": {"along b": 2.7, "along a": 5.9, "along c": 12}, "electron_density_of_states_mass_mₑ": 5.0, "effective_density_of_conduction_states_at_300_K_per_cm3": 2.8e+20, "conduction_bottom_at": "Γ", "distance_to_the_next_conduction_band_of_its_spin_eV": 0.44, "hole_mass_mₑ": 1.4, "hole_masses_by_direction_mₑ": {"along c": 0.7, "along a": 1.3, "along b": "over 50"}, "hole_density_of_states_mass_mₑ": 2.6, "effective_density_of_valence_states_at_300_K_per_cm3": 1.1e+20, "valence_top_at": "zone-boundary point k = (0.5, 0.5, 0)", "distance_to_the_next_valence_band_of_its_spin_eV": 0.63}, "ground_state": {"method": "r²SCAN+U", "program": "dft", "energy_above_hull_meV_per_atom": 108, "magnetic_order": "antiferromagnetic"}, "notes_on_the_results": {"notes": ["Holes, whose edge lies at the zone-boundary point k = (0.5, 0.5, 0): 0.70 mₑ along c, 1.32 along a and 74 along b, with a harmonic mean of 1.36. Their density-of-states mass, with all bands and valleys, is 2.60 mₑ. At the edge's own wavevector, the next band of its spin lies 0.77 eV lower. Among the states within 0.1 eV of the edge, that vertical distance falls to about 0.63 eV."], "on_the_method": {"known_error": "We have no test on magnets or on bands as narrow as its electrons', whose masses depend strongly on the functional and the U, and whose real carriers often hop as small polarons."}}, "run_times": {"this_property": ["r²SCAN+U single point with band energies, 5 runs (16 atoms, 200 k-points, spin-polarised): from 23 s (bands at 86 k-points) to 42 s (bands at 320 k-points) on 16 vCPUs (AMD EPYC), summing to 3.0 min.", "BoltzTraP2, band interpolation and Boltzmann transport (16 atoms, 6 bands, 597 irreducible k-points): 8 s on 4 vCPUs (AMD EPYC).", "Together these used 49 vCPU-minutes."]}}